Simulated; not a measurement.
{"formula": "K3NpCl6", "space_group": "R-3", "property": "refractive index and optical absorption", "method": {"name": "r²SCAN+rVV10 by independent particles, moved to HSE06's gap, without excitons, local fields, phonons or spin–orbit coupling", "program": "dft", "known_error": "We have no test on magnets, and in our tests on 54 other crystals with direct gaps over 1.2 eV, it missed the refractive index measured below the gap by 3% on average."}, "notes": ["Spin–orbit coupling, which is left out, splits a partly filled f shell, and may change the gap and this spectrum markedly.", "The onsets share the error of HSE06's gap. We have no test on such magnets, and in our tests on four magnetic dioxides of actinides HSE06 missed the measured gap by 0.3 eV on average.", "The remaining notes are on the crystal's structure and ground state.", "A partly filled 5f shell has several states in r²SCAN, and a calculation can end in one that is up to 0.1 eV per atom above the lowest, with another gap and another ranking of the magnetic orders.", "The ground state's moments on neptunium are the spins alone, without the orbital moments that spin–orbit coupling brings. The real moments on neptunium, and their order, may be quite different, or they may vanish.", "r²SCAN puts the filled 5f levels of neptunium too high and the empty ones too low, so the real gap may be much wider than r²SCAN's, as it was by 1.5 to 2 eV in our tests of three dioxides.", "r²SCAN+rVV10 can choose the wrong magnetic order, or give one to a crystal that really has none."], "caution": "Some of these results are doubtful; see the notes after them.", "values": {"refractive_index_at_long_wavelengths": 1.57, "electronic_permittivity": 2.46, "refractive_index_at_589_nm": 1.58, "refractive_index_at_589_nm_by_polarisation": {"across c": 1.58, "along c": 1.6}, "birefringence_at_long_wavelengths": 0.023, "birefringence_at_589_nm": 0.028, "abbe_number": 45, "onset_of_direct_absorption_at_1_per_μm_eV": 5.03, "onset_above_band_gap_eV": 1.21, "onset_of_direct_absorption_at_10_per_μm_eV": 5.07, "direct_absorption_at_589_nm_per_μm": 0, "efficiency_of_an_ideal_solar_cell_0.5_μm_thick_by_direct_absorption_percent": 0.0}, "structure": {"cell": {"a": 7.806, "c": 19.085}, "sites": [["K", "3a", 0, 0, 0], ["K", "6c", 0, 0, 0.2851], ["Np", "3b", 0, 0, 0.5], ["Cl", "18f", 0.0341, 0.294, 0.5875]], "relaxed_in": "r²SCAN+rVV10", "starting_structure": "a calculated one from the Open Quantum Materials Database"}, "ground_state": {"method": "r²SCAN+rVV10", "program": "dft", "energy_above_hull_meV_per_atom": 64, "magnetic_order": "ferromagnetic", "kind_of_order_is_decided_in_this_method": false}, "notes_on_the_results": {"notes": ["Every transition is moved up by 1.92 eV, which makes the least direct gap 3.82 eV, as in HSE06. That is also its band gap.", "The transition across r²SCAN+rVV10's least direct gap, at Γ, is forbidden or nearly so: its Kane energy 2|p|²/m is under 0.01 eV. No transition at that point up to 3.0 eV higher has a mean Kane energy of 1 eV.", "Direct absorption that is under 1 per μm, but can still matter in a thick piece, begins at the least direct gap of 3.82 eV.", "Some polarisation reaches 1 per μm at 5.00 eV, and at 5.17 eV all of them do, a spread of 0.17 eV. By axis, it is first reached at 5.17 eV across c and 5.00 eV along c.", "Up to 11 eV, the mean ε₂, smoothed by 0.1 eV, has peaks of 1.1 at 5.5 eV, 0.52 at 7.2 eV, 3.7 at 8.8 eV and 3.0 at 9.4 eV.", "The shift exceeds the gap that it corrects, so the strength of the absorption near the edge is uncertain. Where that absorption is strong, the index is uncertain too, even at long wavelengths. In a magnet one shift for all transitions is crude, and those within an ion's own shell, which colour many such crystals, are missing. With Np, spin–orbit coupling could lower the edge by anything from almost nothing to about 1.2 eV, and no value from this spectrum is corrected for that. If p, d or f levels of Np form a band edge, spin–orbit coupling mixes them, which can brighten a weak or forbidden transition, though not one that parity forbids, and can shrink the spread between polarisations. r²SCAN+rVV10 misplaces the f levels of Np, so the transitions from or to them are unreliable.", "The remaining notes are on the crystal's structure and ground state.", "The magnetic order is undecided, since the lowest states are too close to rank with confidence. The spins lie 7.8 Å or more apart and hardly couple, so they would be paramagnetic at all but the lowest temperatures."]}, "run_times": {"this_property": ["HSE06 single point with band energies, 2 runs (10 atoms, 3×3×3 k-mesh, bands at 3 k-points, spin-polarised): 68 s to 2.9 min each on 16 vCPUs.", "PBEsol+U single point, 3 runs (10 atoms, 2×2×2 k-mesh, spin-polarised): 12 to 41 s each on 4 vCPUs (Intel Xeon), summing to 85 s.", "PBEsol+U search for the lowest filling of the orbitals (10 atoms, 2×2×2 k-mesh, spin-polarised, light settings): 1.9 min on 4 vCPUs (Intel Xeon).", "r²SCAN+rVV10 single point with independent-particle optics, 2 runs (10 atoms, 128 k-points, spin-polarised): 36 s (1 k-point for the optics, 33 empty bands) and 8.1 min (70 empty bands, k·p interpolation between the k-points) on 16 vCPUs (Intel Xeon).", "Together these used 3.6 vCPU-hours."]}}